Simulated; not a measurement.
{"formula": "SmPS4", "space_group": "I4_1/acd", "property": "elastic stiffness", "method": {"name": "r²SCAN, from the stresses under strains of about 1% with the atoms relaxed, at 0 K", "program": "our DFT code", "known_error": "In our tests of r²SCAN on semiconductors and insulators without moments, the bulk modulus was typically 6% from the measured one (167 crystals), and the shear modulus 4%, mostly too high (57)."}, "notes": ["The constants are the independent ones, in Voigt's notation, with x along a and y in the plane of a and b.", "The first three moduli are a polycrystal's, as Hill's means of Reuss's and Voigt's bounds, and they give the sound speeds and the Debye temperature. The hydrostatic bulk modulus is a single crystal's, in the limit of zero pressure. The minimum conductivity is Cahill's estimate of what vibrations alone would carry in the same solid fully disordered, at high temperature, and isn't the crystal's.", "An elastically stable crystal can still have unstable vibrations.", "With 4f held in the core, any softening from those electrons' order or their response to a strain is left out. In our tests on 19 such crystals of trivalent lanthanides, eight of them elements, the bulk modulus was typically 4% from the measured one.", "The remaining notes are on the crystal's structure and ground state.", "Sm is calculated as trivalent, with its 4f electrons held in the core, so their moment and levels are left out. Its PAW file is pslibrary's, regenerated with an added f projector that was set by agreement with VASP.", "Sm's empty 4f level may really lie below the conduction band, and narrow the gap.", "The gap in r²SCAN is usually too narrow, unless a real 4f level lies inside it."], "caution": "The crystal's structure or ground state is in some doubt; see the notes after the results.", "structure": {"origin_choice": 2, "cell": {"a": 10.862, "c": 19.283}, "sites": [["Sm", "8a", 0, 0.25, 0.375], ["Sm", "8b", 0, 0.25, 0.125], ["P", "16e", 0.0377, 0, 0.25], ["S", "32g", 0.0666, 0.0027, 0.8378], ["S", "32g", 0.0906, 0.1131, 0.0024]], "relaxed_in": "r²SCAN", "starting_structure": "a measured one from the Crystallography Open Database"}, "values": {"bulk_modulus_GPa": 42.4, "shear_modulus_GPa": 23.1, "young_modulus_GPa": 58.6, "poisson_ratio": 0.27, "elastically_stable": true, "elastic_constants_GPa": {"C11": 63.9, "C12": 28.2, "C13": 27.2, "C33": 93.3, "C44": 24.9, "C66": 21.2}, "density_g_per_cm3": 3.61, "hydrostatic_bulk_modulus_GPa": 41.9, "bulk_modulus_bounds_GPa": [41.9, 42.9], "shear_modulus_bounds_GPa": [22.8, 23.4], "universal_anisotropy_index": 0.17, "bulk_over_shear_modulus": 1.84, "young_moduli_along_x_y_z_GPa": [48.6, 48.6, 77.2], "linear_compressibilities_along_x_y_z_per_TPa": [9.29, 9.29, 5.3], "longitudinal_sound_speed_km_per_s": 4.5, "transverse_sound_speed_km_per_s": 2.53, "mean_sound_speed_km_per_s": 2.81, "debye_temperature_K": 292, "minimum_lattice_thermal_conductivity_W_per_m_K": 0.64}, "ground_state": {"method": "r²SCAN", "program": "our DFT code", "energy_above_hull_meV_per_atom": 0, "magnetic_order_without_4f_moments": "none"}, "notes_on_the_results": {"notes": ["The remaining notes are on the crystal's structure and ground state.", "The crystal's relaxation moved far from the starting structure.", "Learned potentials relaxed some other structures of this formula and put them higher, and DFT didn't calculate them, so one may still be lower."]}, "run_times": {"this_property": ["Our DFT code, r²SCAN relaxation in a fixed cell for the elastic constants, 5 runs (48 atoms, 16 k-points): from 20 s (3 steps) to 46 s (5 steps) on 16 vCPUs (AMD EPYC), summing to 3.2 min."]}}